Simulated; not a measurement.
{"formula": "Sc3CrO6", "space_group": "R-3", "property": "the optical frequencies, with the atoms that move in each", "method": {"name": "lattice dynamics at Γ, starting from the crystal as relaxed in PBE", "program": "our DFT code", "run_in": "PBE", "as_run": ["Our DFT code calculated the vibrations at Γ by perturbation theory in PBE, for the relaxed crystal, in its magnetic order and averaged over that order's domains."], "in_general": "The harmonic frequencies at the zone centre of the primitive cell are calculated in the ground state's own method and magnetic order, for a metal or an insulator. They leave out the longitudinal shift, anharmonicity and the rest of the zone, so they can't show that a crystal is stable. Against 15 or more crystals' measurements, r²SCAN's and HSE06's highest frequency was typically 2 or 3% off, more if soft. Our DFT code gives the force constants, or VASP the forces on displaced atoms, from which our own scripts take them. The scripts impose the crystal's symmetry and the acoustic sum rule, and find the modes."}, "notes": ["Our DFT code calculated the vibrations at Γ by perturbation theory in PBE, for the relaxed crystal, in its magnetic order and averaged over that order's domains."], "structure": {"cell": {"a": 8.823, "c": 10.275}, "sites": [["Sc", "18f", 0.0428, 0.2672, 0.2049], ["Cr", "3a", 0, 0, 0], ["Cr", "3b", 0, 0, 0.5], ["O", "18f", 0.025, 0.2088, 0.4009], ["O", "18f", 0.0274, 0.1865, 0.8785]], "relaxed_in": "PBE", "starting_structure": "a calculated one from the Alexandria database"}, "values": {"lowest_optical_vibration_at_Γ_in_cm⁻¹": 160, "highest_vibration_at_Γ_without_the_longitudinal_shift_in_cm⁻¹": 660}, "notes_on_the_results": {"notes": ["Optical vibrations at Γ in cm⁻¹, each with the element that has the largest share of its kinetic energy: 160 (×2, 59% Sc), 167 (54% Sc), 201 (92% Sc), 210 (×2, 42% Cr), 222 (×2, 90% Sc), 229 (65% Sc), 239 (93% Sc), 257 (×2, 54% O), 267 (62% Cr), 293 (×2, 42% O), 301 (×2, 62% O), 303 (63% O), 310 (×2, 43% Sc), 320 (59% O), 331 (71% O), 340 (×2, 56% O), 352 (×2, 69% O), 362 (87% O), 371 (×2, 69% Sc), 379 (72% O), 379 (×2, 61% O), 380 (90% O), 397 (64% O), 398 (×2, 85% O), 408 (×2, 61% O), 413 (83% O), 422 (97% O), 441 (×2, 77% O), 442 (58% O), 485 (×2, 94% O), 501 (×2, 90% O), 503 (74% O), 539 (×2, 99% O), 563 (97% O), 600 (×2, 91% O), 605 (×2, 97% O), 628 (96% O), 660 (98% O). In a polar crystal these are the transverse frequencies.", "Each element's frequency in cm⁻¹, if one of its atoms moved in every primitive cell, all in step, with the other atoms held, as a root mean square over sites and directions: Sc 291, Cr 321 and O 439. The root mean square of all the frequencies at Γ, with the three acoustic ones as zero, is 389 cm⁻¹."]}, "run_times": {"this_calculation": ["Our DFT code, PBE DFPT Γ-point phonons with their ground state (40 atoms, 50 k-points, spin-polarised): 79 min on 16 vCPUs (AMD EPYC)."]}}